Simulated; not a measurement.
{"formula": "SrIrIn5", "space_group": "P4/mmm", "property": "orbital make-up of the electronic states", "method": {"name": "r²SCAN, with Löwdin's projections of the states", "program": "our DFT code", "known_error": "In our tests on 61 crystals, our DFT code and VASP agreed within 0.05 eV on a centre and 1 point on a share nine times in ten, but another choice of orbitals often changes a share by 10 to 60% of itself, and typically moves a centre by 0.1 eV, or by 0.3 for an early metal's d and 0.7 for a metal's p."}, "notes": ["Our DFT code projects the states on free atoms' orbitals, made orthogonal by Löwdin's method, and our own script averages over energy, so counts and shares are approximate.", "A shell's centre is the mean energy of the middle 80% of its filled states, over all its element's atoms, and its marks are the means around their 10% and 90% points. Its count includes its share of the bonds, so a formally empty shell has one too.", "Energies are from the Fermi level, and states are counted down to −12 eV, or −17 for In 5s and In 5p. A shell may have gaps between its marks, so its centre is a mean and needn't be a level. Weight in a distant band can pull a mark far out, and the centre too.", "Densities of states are of both spins, and are converged to about 5%, except beside narrow peaks and in dips. Those at the Fermi level are averaged over about 0.1 eV, so beside a steep edge they take in its tail.", "The rest of the states lies in shells that aren't named, such as most elements' outer s, or in no orbital, as between the atoms. Most metals' empty p shells aren't projected on, so their neighbours' counts and shares take in part of that weight.", "The empty d shell of Sr is projected on for the shares, and not for the counts.", "The d shell of Sr is wide enough to take in part of the neighbours' states, so its weight at the Fermi level can be too high.", "These states are calculated without spin–orbit coupling, which would split In 5p and Ir 5d."], "structure": {"cell": {"a": 4.728, "c": 7.658}, "sites": [["Sr", "1a", 0, 0, 0], ["Ir", "1b", 0, 0, 0.5], ["In", "1c", 0.5, 0.5, 0], ["In", "4i", 0, 0.5, 0.3078]], "relaxed_in": "r²SCAN", "starting_structure": "a calculated one from the Alexandria database"}, "values": {"filled_shells": {"Ir 5d": {"electrons_per_atom": 8.2, "centre_eV": -2.48, "lower_mark_eV": -4.2, "upper_mark_eV": -1.1}, "In 5s": {"electrons_per_atom": 1.2, "centre_eV": -5.43, "lower_mark_eV": -8.2, "upper_mark_eV": -1.9}, "In 5p": {"electrons_per_atom": 2.0, "centre_eV": -2.93, "lower_mark_eV": -6.9, "upper_mark_eV": -0.6}}, "states_at_the_fermi_level_per_eV_per_atom": 0.3, "mean_states_per_eV_per_atom_in_ranges_from_the_fermi_level": {"−1.5 to 0 eV": 0.53, "−0.3 to 0 eV": 0.35, "0 to 0.3 eV": 0.33, "0 to 1.5 eV": 0.4}, "shares_at_the_fermi_level_percent": {"In 5p": 56, "Sr 4d": 16, "Ir 5d": 16, "In 5s": 9, "the rest": 3}, "states_at_the_fermi_level_per_eV_per_atom_of_its_element": {"Sr 4d": 0.34, "Ir 5d": 0.33, "In 5s": 0.036, "In 5p": 0.23}}, "ground_state": {"method": "r²SCAN", "program": "our DFT code", "energy_above_hull_meV_per_atom": 28, "magnetic_order": "none"}, "notes_on_the_results": {"notes": ["Within 1.5 eV of the Fermi level the density of states, per eV and atom and averaged over about 0.1 eV, is highest (0.75) at −1.45 eV. Within 1.5 eV of the Fermi level it is lowest (0.29) at +0.55 eV."]}, "run_times": {"this_property": ["Our DFT code, r²SCAN single point with density of states, 2 runs (7 atoms, 320 k-points, 1,764-point k-mesh for the density of states): 39 to 42 s each on 4 vCPUs (AMD EPYC).", "Of these, the runs added for the analysis of the shells (methods run: r²SCAN) used 2.8 vCPU-minutes.", "Of these, the runs added for the analysis of the Fermi level (methods run: r²SCAN) used 2.6 vCPU-minutes.", "A calculation may also rest on runs that weren't added for it."]}}